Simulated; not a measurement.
{"step": "N(CH3)2* + NH3* → HN(CH3)2* + NH2*", "face": "W(110)", "about": "Part of a network of reactions for the thermal atomic layer deposition of W on itself. The slab was cut from the crystal at rev-vdW-DF2's lattice (a = 3.172 Å), and is 6.7 Å thick, with its lowest 50% of atoms held. In rev-vdW-DF2's tests of this slab with Cl, CO and an adatom, a finer k-mesh than the energies' moved an energy of adsorption by up to 0.04 eV (2.1%), a wider cell (where the site was the same) by 0.010 eV (0.5%), and more held layers by 0.02 eV (0.8%), where the percentages are of those energies' mean size.", "method": "Plane-wave PAW DFT in our DFT code. rev-vdW-DF2 made the structures and vibrations, from starts that learned potentials proposed, and r²SCAN+rVV10, optB88-vdW and RPBE are single points on those structures. optB88-vdW is close kin to rev-vdW-DF2, so their agreement shows little, and RPBE has no dispersion, so it binds large fragments too weakly. A star marks what is adsorbed. Each fragment is alone in its cell on a clean face, where a film that grows is crowded and rough. Energies are electronic, with no zero-point energy unless they say so. The slab is W64, with its lowest 32 atoms held, in a cell of 1.14 nm² by 25 Å, with a dipole correction. Its k-mesh is 3×3 for structures and 3×3 for energies, which are extrapolated from a Gaussian smearing of 0.2 eV. Each energy had a search for lower electronic states. rev-vdW-DF2's also tested for a magnet, and the other methods have spin only where it found one. Wavenumbers are with the slab held still, so by the reduced mass the stretch of a bond to one of its atoms is too low, by up to about half where that atom is much the lighter. Reactants and products are each at their lowest found, and apart, from runs that aren't among those timed here. Atoms count as bonded within 1.22 times the sum of their covalent radii plus 0.1 Å, and hollows of different stacking aren't told apart.", "search": "The learned potential PET-MAD began 18 scans and 40 guesses with the bonds half made, and refined the lowest, which it also tried at 24 other places. Another learned potential climbed from 32 copies of the lowest tops. DFT tried 2 of the lowest paths, and a lower one may exist. Moves between sites and conformers are taken to be faster than the step. One calculator jumped between all these structures, which is the likely cause of any warning on its trajectory's energy.", "known_errors": ["Against 15 barriers of small molecules on Ru, Rh, Ir and NiAl, derived from measurements (three are those of functionals that match molecular beams, one of them RPBE), the mean absolute error was 0.41 eV (46% of the mean size) in rev-vdW-DF2, 0.50 (55%) in r²SCAN+rVV10, 0.35 (39%) in optB88-vdW and 0.16 (18%) in RPBE. On average rev-vdW-DF2 put the 7 from the gas 0.56 eV (77%) too low, the 5 splittings on the surface 0.29 eV (31%) too low and the 3 recombinations 0.28 eV (22%) too high. In rev-vdW-DF2, 29 differences between them of over 0.2 eV (0.87 on average) were 58% off, and 86% had the right sign. So rev-vdW-DF2 missed our pass mark (0.2 eV and 25%, with differences under 50% off and 85% right in sign). RPBE met it. Trends between faces are barely tested. No measured case had a halogen, a precursor or a large ligand, or was on Mo or a silicide.", "A random 162 steps were searched again on PET-MAD alone, about three times as hard and from another seed. In rev-vdW-DF2 its top was over 0.1 eV lower (about 14% of a typical barrier) in 24, and that much higher in 11. Only 10 of the lower ones were converged saddles that lead to the products, and those were at most 0.5 eV lower.", "As a test of the program alone, VASP made r²SCAN+rVV10 single points on the same structures for 1099 steps of smaller fragments without spin. Its barriers differed from our DFT code's by a mean 0.004 eV (0.6% of their mean size), and by at most 0.03."], "outcome": "The top is a saddle that was converged on DFT's forces, with a negative curvature along its mode. DFT relaxations from its two sides gave the structures before and after it. Those could stop at 0.05 eV/Å, so either may be a shelf and no true minimum.", "top_above_the_reactants_eV": {"rev-vdW-DF2": 0.75, "r²SCAN+rVV10": 0.83, "optB88-vdW": 0.72, "RPBE": 0.7, "range": "0.13 eV, 17% of their mean size (0.11 eV without RPBE)"}, "reaction_energy_eV": {"rev-vdW-DF2": -0.14, "r²SCAN+rVV10": -0.14, "optB88-vdW": -0.16, "RPBE": -0.23, "range": "0.09 eV, 54% of their mean size (0.02 eV without RPBE)", "signs": "agree"}, "rates": {"about": "By transition-state theory, at kT/h over the highest in free energy of the top and the two sides, with no tunnelling, diffusion or count of equivalent paths. Where two fragments meet, a constant is per site, and is to be multiplied by both coverages. The adsorbate's atoms vibrate harmonically on a rigid slab, with imaginary modes and those under 50 cm⁻¹ raised to that, which understates the entropy of what is loosely bound.", "°C": [200, 300, 400], "forward": {"rev-vdW-DF2_zero_point_change_to_the_top_eV": -0.1, "rev-vdW-DF2_prefactor_over_the_top_at_300_°C_per_s": "1.3e+12", "log10_rate_constant_per_s": {"rev-vdW-DF2": [5.3, 6.4, 7.3], "r²SCAN+rVV10": [4.3, 5.7, 6.6], "optB88-vdW": [5.6, 6.7, 7.5], "RPBE": [5.7, 6.8, 7.6], "range": [1.4, 1.1, 1.0], "range_without_RPBE": [1.3, 1.0, 0.9]}}, "backward": {"rev-vdW-DF2_zero_point_change_to_the_top_eV": -0.17, "rev-vdW-DF2_prefactor_over_the_top_at_300_°C_per_s": "4.6e+12", "log10_rate_constant_per_s": {"rev-vdW-DF2": [5.0, 6.4, 7.4], "r²SCAN+rVV10": [4.1, 5.6, 6.7], "optB88-vdW": [5.1, 6.4, 7.4], "RPBE": [4.5, 6.0, 7.0], "range": [1.0, 0.8, 0.7], "range_without_RPBE": [1.0, 0.8, 0.7]}}}, "in_rev-vdW-DF2": {"apart": {"N(CH3)2*": "N to 2 W", "NH3*": "N to 1 W", "HN(CH3)2*": "N to 1 W", "NH2*": "N to 2 W"}, "along_the_path": {"before": {"eV_against_the_top_on_the_structures_mesh": -0.32, "parting_N10–H12_Å": 1.03, "forming_N5–H12_Å": 2.17, "bonded": "N to 1 W (×2)"}, "top": {"eV_against_the_top_on_the_structures_mesh": 0.0, "parting_N10–H12_Å": 1.29, "forming_N5–H12_Å": 1.31, "bonded": "N to 1 W (×2)"}, "after": {"eV_against_the_top_on_the_structures_mesh": -0.81, "parting_N10–H12_Å": 3.14, "forming_N5–H12_Å": 1.03, "bonded": "N to 1 W; N to 2 W"}}, "at_the_top": {"bonds_to_the_slab_Å": {"N5–W(s)": [2.16], "N10–W(s)": [2.15]}, "own_bonds_Å": {"C1–N5": 1.47, "N5–C6": 1.47, "N5–H12": 1.31, "N10–H12": 1.29}, "bader_charge_e": -0.49, "bader_charges_e": {"C1": 0.3, "N5": -1.09, "C6": 0.3, "N10": -1.17}, "work_function_eV": {"clean": 5.02, "with_it": 4.1}, "d_band_centre_of_the_bonded_atoms_when_clean_eV": 0.0, "largest_move_of_a_slab_atom_Å": 0.17, "wavenumbers_cm-1": "1190i 58 99 113 163 212 232 248 269 296 451 480 497 566 693 754 897 1008 1054 1100 1108 1184 1369 1394 1398 1406 1419 1430 1435 1520 1610 2853 2870 2913 2938 2945 2947 3353 3437", "structure_Å": "C1 0.00 0.00 3.03; H2 0.36 -1.04 3.04; H3 0.76 0.63 2.53; H4 -0.10 0.35 4.07; N5 -1.29 0.12 2.32; C6 -2.32 -0.60 3.08; H7 -3.32 -0.36 2.69; H8 -2.29 -0.31 4.15; H9 -2.19 -1.70 3.02; N10 -2.14 2.56 2.29; H11 -3.06 2.58 2.74; H12 -1.66 1.37 2.41; H13 -1.56 3.28 2.74; W(s) -1.30 0.02 0.17; W(s) -2.21 2.67 0.15"}}, "run_times": ["a search for a fragment's poses with the learned potential PET-MAD (73 atoms): 294 s on 16 vCPUs (AMD EPYC).", "a search for a step's saddles with the learned potential PET-MAD (77 atoms): 823 s on 16 vCPUs (Intel Xeon).", "rev-vdW-DF2 search for a saddle and its ends in our DFT code, with the learned potential PET-MAD choosing the steps (77 atoms): 942 s on 16 vCPUs (AMD EPYC).", "rev-vdW-DF2 relaxation of a slab in our DFT code (64 atoms): 78 s on 16 vCPUs (Intel Xeon).", "rev-vdW-DF2 single point on a slab in our DFT code, with a search for lower electronic states, 3 runs (64 to 77 atoms): 122 to 322 s each on 16 vCPUs (AMD EPYC, Intel Xeon).", "r²SCAN+rVV10 single point on a slab in our DFT code, with a search for lower electronic states, 2 runs (64 to 77 atoms): 151 to 177 s each on 16 vCPUs (AMD EPYC).", "optB88-vdW single point on a slab in our DFT code, with a search for lower electronic states, 2 runs (64 to 77 atoms): 45 to 51 s each on 16 vCPUs (AMD EPYC).", "RPBE single point on a slab in our DFT code, with a search for lower electronic states, 2 runs (64 to 77 atoms): 29 to 52 s each on 16 vCPUs (AMD EPYC).", "searches for saddles and their ends with a learned potential, and not DFT (77 atoms): 14 s on one shared H100.", "rev-vdW-DF2 force constants of an adsorbate by finite differences in our DFT code, 3 runs (77 atoms): 638 to 1,588 s each on 16 vCPUs (AMD EPYC, Intel Xeon)."]}